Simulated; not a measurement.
{"formula": "Pd5Zn2In", "space_group": "I4/mmm", "property": "electric field gradients and quadrupole couplings", "method": {"name": "r²SCAN", "program": "our DFT code", "known_error": "In our tests on 74 crystals, 83 quadrupole couplings of various elements lay typically 10% from the measured ones, and within 25% four times in five, though small ones can be far off."}, "notes": ["The gradients are for atoms at rest. Vzz is the tensor's principal value of largest size. A coupling is the size of eQVzz/h, for the isotope's tabulated quadrupole moment Q (Stone, IAEA, INDC(NDS)-0833, 2021). A site's number counts its element's sites in the structure's order.", "Spin–orbit coupling is left out, which can move the gradients at and beside In. In our tests it moved some heavy elements' by next to nothing, and Bi's in Bi₂Se₃ by over half."], "caution": "Some of these results are doubtful; see the notes after them.", "structure": {"cell": {"a": 4.094, "c": 14.259}, "sites": [["Pd", "2a", 0, 0, 0], ["Pd", "8g", 0, 0.5, 0.1374], ["Zn", "4e", 0, 0, 0.2486], ["In", "2b", 0, 0, 0.5]], "relaxed_in": "r²SCAN", "starting_structure": "a guess, made by putting other elements into another crystal's structure, and relaxing or resizing it with learned potentials"}, "values": {"sites": {"Pd1": {"Vzz_1e21_V_per_m2": -5.2, "asymmetry": 0.0, "isotope": "105Pd", "quadrupole_coupling_size_MHz": 83.1, "highest_NQR_line_MHz": 24.9}, "Pd2": {"Vzz_1e21_V_per_m2": -4.87, "asymmetry": 0.49, "isotope": "105Pd", "quadrupole_coupling_size_MHz": 77.7, "highest_NQR_line_MHz": 22.3}, "Zn": {"Vzz_1e21_V_per_m2": -0.85, "asymmetry": 0.0, "isotope": "67Zn", "quadrupole_coupling_size_MHz": 2.5, "highest_NQR_line_MHz": 0.751}, "In": {"Vzz_1e21_V_per_m2": -1.18, "asymmetry": 0.0, "Vzz_axis": "along c", "isotope": "115In", "quadrupole_coupling_size_MHz": 22.1, "highest_NQR_line_MHz": 3.68}}}, "ground_state": {"method": "r²SCAN", "program": "our DFT code", "energy_above_hull_meV_per_atom": 0, "magnetic_order": "none"}, "notes_on_the_results": {"notes": ["By Löwdin's projections, In's p orbital along the axis of Vzz holds 0.78 electrons, and the two across it 0.69 each on average. These counts move charge from anions to cations, so they compare only between sites with like neighbours, and to about 0.03 electron. In our tests an imbalance of under 0.2 electron followed the gradient poorly.", "The gradient at Pd1 and Pd2 is what is left of large parts that cancel. In our repeats of gradients over 0.3 × 10²¹ V/m² that passed our other checks, our DFT code's and VASP's sizes differed by over a quarter at 3 of 36 sites of Pd and 12 of 55 of Pt.", "At Pd1, Pd2 and Zn, a coarser mesh of k-points may change the gradient by up to a quarter, or by 0.04 × 10²¹ V/m² where it is small."]}, "run_times": {"this_property": ["Our DFT code, r²SCAN single point with electric field gradients (8 atoms, 3,200 k-points): 14 s on 16 vCPUs (AMD EPYC).", "Our DFT code, r²SCAN single point with electric field gradients (8 atoms, 1,728 k-points): 30 s on 4 vCPUs (AMD EPYC).", "Our DFT code, r²SCAN single point (8 atoms, 800 k-points): 23 s on 4 vCPUs (AMD EPYC).", "Together these used 7.3 vCPU-minutes."]}}